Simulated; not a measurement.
{"formula": "Sr2YRuO6", "space_group": "P2_1/c", "property": "magnetic ground state among collinear orders", "method": {"name": "r²SCAN", "program": "dft", "known_error": "On insulators without a U in our tests, it told rightly whether a magnet has a net moment or is an antiferromagnet in 124 of 135, missed measured ordered moments by 0.4 μB on average, and gave an order to 9 of 22 that really have none."}, "notes": ["The moments are spins alone, and a site's is that within a sphere whose radius is about 0.4 of its atom's shortest bond. That holds only a third to three quarters of a 4d or 5d ion's spin.", "A label such as O1 counts that element's sites, in the structure's order."], "caution": "Some of these results are doubtful; see the notes after them.", "values": {"magnetic_order": "antiferromagnetic", "kind_of_order_is_decided_in_this_method": true, "net_moment_μB_per_formula_unit": 0.0, "site_moments_μB": {"Ru": [1.6, -1.6], "O1": [0.1, -0.1], "O2": [0.11, -0.11], "O3": [0.1, -0.1]}, "list_of_orders": [{"order": "the ground state's order (spins opposed in 2/3 of the Ru–Ru pairs at 5.77 Å and 2/3 at 5.80 Å)", "energy_meV_per_magnetic_atom": -36}, {"order": "spins opposed in 1/3 of the Ru–Ru pairs at 5.77 Å and 2/3 at 5.80 Å", "energy_meV_per_magnetic_atom": -30}, {"order": "spins opposed in all of the Ru–Ru pairs at 5.77 Å and none at 5.80 Å", "energy_meV_per_magnetic_atom": -28}, {"order": "spins opposed in 2/3 of the Ru–Ru pairs at 5.77 Å and 1/3 at 5.80 Å", "energy_meV_per_magnetic_atom": -27}, {"order": "parallel spins", "energy_meV_per_magnetic_atom": 0}]}, "structure": {"cell": {"a": 5.767, "b": 5.808, "c": 9.97, "beta": 124.98}, "sites": [["Sr", "4e", 0.2584, 0.0339, 0.7507], ["Y", "2a", 0, 0, 0], ["Ru", "2d", 0.5, 0, 0.5], ["O", "4e", 0.1944, 0.0176, 0.2667], ["O", "4e", 0.2694, 0.6998, 0.0375], ["O", "4e", 0.3425, 0.2302, 0.0394]], "relaxed_in": "r²SCAN", "starting_structure": "a calculated one from the Materials Project"}, "measured": ["The measured magnetic order is antiferromagnetic, in a type I fcc pattern, by neutron diffraction, at low temperature (quoted by Thompson et al., Physical Review B, 2016).", "The measured ordered moment of its Ru atoms is 1.85 μB, at a low temperature (quoted by Okamoto et al., arXiv:1703.04926, 2017).", "A real order can be non-collinear, or repeat over a longer distance than any of the few arrangements that are calculated.", "An ordered moment that is measured by neutrons includes the orbital part, and in an antiferromagnet is lowered by zero-point fluctuations of the spins, while a calculated one is the spin within a sphere."], "ground_state": {"method": "r²SCAN", "program": "dft", "energy_above_hull_meV_per_atom": 0}, "notes_on_the_results": {"notes": ["By their coarse meshes of k-points, the list's energies can be several meV off.", "Spins are opposed in 2/3 of the Ru–Ru pairs at 5.77 Å and in 2/3 at 5.80 Å. The spins form alternating (001) layers, 4.1 Å apart.", "This is the lowest state found from nine collinear starts. The list's distances and energies, per Ru, are from rougher runs with fewer k-points, on the structure relaxed from parallel spins. With the full k-points, and relaxed only where that promised a gain, this state lies 36 meV per Ru below parallel spins. The list leaves out further states, from −19.1 up.", "Without a U, the gap in r²SCAN of a compound with moments on an open d shell can be several times too narrow.", "The ground state leaves out spin–orbit coupling, which is strong on Ru, and can change or remove the moments, and with them the order and any gap."]}}